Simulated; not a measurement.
{"formula": "YMn2GeN", "space_group": "Cmcm", "property": "altermagnetism and spin splitting", "method": {"name": "r²SCAN", "program": "dft", "known_error": "Its classing of a given order agreed with a second analysis for all 137 antiferromagnets in our tests, so it is as sure as the calculated order and structure."}, "notes": ["In the calculated order, spins are opposed in all of the Mn–Mn pairs at 2.79 Å and in none at 2.93 Å. The real crystal's pattern can be another.", "The remaining notes are on the crystal's structure and ground state.", "r²SCAN can give a metal moments that are too large, or that the real one lacks, and can choose the wrong order."], "structure": {"cell": {"a": 3.611, "b": 11.327, "c": 7.35}, "sites": [["Y", "4c", 0, 0.4654, 0.25], ["Mn", "8f", 0, 0.1622, 0.0506], ["Ge", "4c", 0, 0.7379, 0.25], ["N", "4a", 0, 0, 0]], "relaxed_in": "r²SCAN", "starting_structure": "a calculated one from the Alexandria database"}, "values": {"is_altermagnet": false, "largest_spin_moment_within_a_sphere_μB": 2.81, "best_other_order_less_best_altermagnet_meV_per_magnetic_atom": -185}, "ground_state": {"method": "r²SCAN", "program": "dft", "energy_above_hull_meV_per_atom": 37, "magnetic_order": "antiferromagnetic"}, "notes_on_the_results": {"notes": ["It isn't an altermagnet, since an inversion takes one spin's atoms to the other's, which makes the two spins' bands the same at every k-point. Of the orders that were searched, the best altermagnet lies 185 meV per Mn higher. That compares the best order of each sort on the structure and k-points of the search's rougher runs, and so leaves out what each gains by relaxing."]}}